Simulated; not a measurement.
{"series": "Oxygen vacancies in amorphous Ga–Zn oxide (Ga:Zn = 2:1)", "what_changes": "the site, named by the metals about the O that was taken out", "about": "These values are gathered from the members' own records, and the series may have further members that aren't given here. A pair of members is compared in the methods that have both. The methods disagree on it if two put it in opposite orders, each by more than any stated margin, and it's otherwise too close to tell if one is within that margin. Signs are counted likewise. A percentage is null where the mean size is within the margin. Agreement between methods doesn't show that they're right.", "quantities": [{"quantity": "the level (+2/0) from the conduction edge, in eV", "methods_and_checks": ["Plane-wave PAW DFT, in periodic amorphous cells of about 72 metal atoms that a learned potential quenched and r²SCAN relaxed. r²SCAN found the structures, and the hybrids are single points there. DD-PBE0 has 1/ε∞ of exact exchange, and HISS is a double range-separated hybrid. \"HSE06, relaxed\" is no single point, but has each structure converged again in HSE06. At each charge DFT relaxed starting structures about the site, and for a full shell that stayed there a learned potential proposed more. The lowest form at the site was taken, which needn't be the lowest in the cell. Where hops were searched, it then settled, step by step, into any lower minimum that it reaches with its electrons kept, either over less than 0.2 eV or, if that minimum is no hop away, by a way no higher than its lowest hop. Values are for the settled form unless they say otherwise. A vacancy lies at that O site of the perfect film which is left over when all O are matched to those by the least movement, so it can move while trapped electrons stay on some of the same metals. An ionised one often settles at another site, and its main level then includes that move. Annealing, which wasn't done, would let an ionised one find lower sites and the glass close up further about it, and so raise its levels. A formation energy has the Fermi level at the conduction edge, counts O from ½O₂ and H from ½H₂ at rest, and has Kumagai and Oba's correction for a charge's images. A level (q/q′) is the Fermi level at which those charges tie. Levels are counted from the same method's conduction edge in the perfect cell, with its atoms at rest, so a negative one is in the gap and a positive one in the band. A site that has no such form, as one that traps nothing, has no value. From each method's conduction edge, 29 levels lay on average 0.57 eV higher in r²SCAN than in the RPA with G₀W₀'s edge, and 0.40 higher in HSE06 (19 and 14% of G₀W₀'s gap). DD-PBE0's and HISS's differed from the RPA's by 2 and 5% of it (root mean squares), though their gaps are 17% wider. In a larger sample r²SCAN's offset from the RPA was about 60% greater in Ga₂O₃ than in In-rich films, and HSE06's 35% (from seven and eight levels), so both probably understate a fall in levels with Ga. Shallow forms may ionise in a larger cell, and are commonest in films with little Ga. We found no measured thermodynamic level or formation energy of this defect in an amorphous film, so those and their trends with composition are unchecked. In crystalline ZnO, each method makes the vacancy deep, with no stable +1 charge, as is observed. Its filled level's depth there was 32% (1.0 eV) less than its absorption peak's energy in HSE06, which misses our bar of 0.8 eV, and 9 to 11% less in DD-PBE0 and HISS. With no bar set, 53 neutral vacancies' filled levels in amorphous InGaZnO₄ were compared with the mean optical depths of states in two sorts of transistor, which were put down to vacancies only by comparison with DFT. On average HSE06's were 17 and 31% too shallow, DD-PBE0's 36 and 13% too deep, and HISS's within 15%. HSE06's gap of amorphous InGaZnO₄ is 21% under measured ones, and DD-PBE0's and HISS's are 8 to 9% over."], "members": [{"member": "cell 1, site 101 (Ga2Zn)", "r²SCAN": -0.45, "HSE06": -0.74, "DD-PBE0": -1.24, "HISS": -1.02, "HSE06, relaxed": -0.76}, {"member": "cell 1, site 114 (Ga3)", "r²SCAN": -0.66, "HSE06": -0.91, "DD-PBE0": -1.42, "HISS": -1.22, "HSE06, relaxed": -0.94}, {"member": "cell 1, site 127 (Ga2Zn)", "r²SCAN": 0.14, "HSE06": -0.09, "DD-PBE0": -0.62, "HISS": -0.41, "HSE06, relaxed": -0.12}, {"member": "cell 1, site 96 (Ga2Zn)", "r²SCAN": -0.49, "HSE06": -0.76, "DD-PBE0": -1.31, "HISS": -1.14, "HSE06, relaxed": -0.79}, {"member": "cell 2, site 126 (Ga2Zn2)", "r²SCAN": -0.2, "HSE06": -0.48, "DD-PBE0": -1.02, "HISS": -0.82, "HSE06, relaxed": -0.51}, {"member": "cell 2, site 149 (Ga3)", "r²SCAN": 0.42, "HSE06": 0.18, "DD-PBE0": -0.36, "HISS": -0.2, "HSE06, relaxed": 0.16}, {"member": "cell 2, site 156 (Ga3)", "r²SCAN": 0.09, "HSE06": -0.2, "DD-PBE0": -0.73, "HISS": -0.52, "HSE06, relaxed": -0.22}, {"member": "cell 2, site 87 (GaZn2)", "r²SCAN": 0.08, "HSE06": -0.15, "DD-PBE0": -0.66, "HISS": -0.41, "HSE06, relaxed": -0.18}, {"member": "cell 3, site 101 (Ga3)", "r²SCAN": -0.35, "HSE06": -0.64, "DD-PBE0": -1.22, "HISS": -1.07, "HSE06, relaxed": -0.66}, {"member": "cell 3, site 103 (Ga2Zn)", "HSE06": -0.65, "DD-PBE0": -1.2, "HISS": -1.04, "HSE06, relaxed": -0.68}, {"member": "cell 3, site 167 (Ga3)", "r²SCAN": -0.39, "HSE06": -0.61, "DD-PBE0": -1.13, "HISS": -0.92, "HSE06, relaxed": -0.64}, {"member": "cell 3, site 93 (Ga2Zn2)", "r²SCAN": -0.11, "HSE06": -0.34, "DD-PBE0": -0.87, "HISS": -0.65}, {"member": "cell 4, site 103 (Ga2Zn)", "r²SCAN": -0.73, "HSE06": -1.05, "DD-PBE0": -1.6, "HISS": -1.45, "HSE06, relaxed": -1.07}, {"member": "cell 4, site 104 (Ga2Zn)", "r²SCAN": 0.31, "HSE06": 0.05, "DD-PBE0": -0.5, "HISS": -0.36, "HSE06, relaxed": 0.02}, {"member": "cell 4, site 160 (Ga2Zn)", "r²SCAN": -0.1, "DD-PBE0": -0.9, "HISS": -0.74, "HSE06, relaxed": -0.4}, {"member": "cell 4, site 161 (Ga2Zn)", "r²SCAN": -0.17, "HSE06": -0.42, "DD-PBE0": -0.93, "HISS": -0.73, "HSE06, relaxed": -0.46}, {"member": "cell 5, site 118 (Ga2Zn2)", "note": "Its defect led to a lower form of the cell.", "r²SCAN": -0.14, "HSE06": -0.41, "DD-PBE0": -0.96, "HISS": -0.76, "HSE06, relaxed": -0.43}, {"member": "cell 5, site 133 (Ga3)", "r²SCAN": -0.63, "HSE06": -0.93, "DD-PBE0": -1.49, "HISS": -1.32, "HSE06, relaxed": -0.95}, {"member": "cell 5, site 152 (Ga2Zn)", "r²SCAN": 0.34, "HSE06": 0.11, "HISS": -0.04, "HSE06, relaxed": 0.09}, {"member": "cell 5, site 164 (Ga2Zn)", "r²SCAN": -0.34, "HSE06": -0.58, "DD-PBE0": -1.09, "HISS": -0.83, "HSE06, relaxed": -0.6}, {"member": "cell 6, site 108 (Ga2Zn)", "r²SCAN": -0.23, "HSE06": -0.5, "DD-PBE0": -1.02, "HISS": -0.78, "HSE06, relaxed": -0.52}, {"member": "cell 6, site 112 (Ga3)", "r²SCAN": -0.51, "HSE06": -0.76, "DD-PBE0": -1.28, "HISS": -1.09, "HSE06, relaxed": -0.78}, {"member": "cell 6, site 79 (Ga3)", "r²SCAN": -0.09, "HSE06": -0.34, "DD-PBE0": -0.85, "HISS": -0.61, "HSE06, relaxed": -0.35}, {"member": "cell 6, site 94 (Ga2Zn)", "r²SCAN": 0.42, "HSE06": 0.18, "DD-PBE0": -0.36, "HISS": -0.14, "HSE06, relaxed": 0.16}, {"member": "cell 7, site 112 (Ga2Zn)", "r²SCAN": 0.08, "HSE06": -0.2, "DD-PBE0": -0.72, "HISS": -0.5, "HSE06, relaxed": -0.23}, {"member": "cell 7, site 136 (Ga2Zn)", "r²SCAN": -0.22, "HSE06": -0.48, "DD-PBE0": -1.02, "HISS": -0.83, "HSE06, relaxed": -0.5}, {"member": "cell 7, site 140 (Ga3)", "r²SCAN": -0.4, "HSE06": -0.66, "DD-PBE0": -1.19, "HISS": -0.95, "HSE06, relaxed": -0.68}, {"member": "cell 7, site 88 (Ga2Zn)", "r²SCAN": 0.09, "HSE06": -0.23, "DD-PBE0": -0.76, "HISS": -0.56, "HSE06, relaxed": -0.26}, {"member": "cell 8, site 138 (Ga2Zn2)", "note": "Its defect led to a lower form of the cell.", "r²SCAN": -0.12, "HSE06": -0.38, "DD-PBE0": -0.91, "HISS": -0.69, "HSE06, relaxed": -0.39}, {"member": "cell 8, site 148 (Ga2Zn)", "r²SCAN": -0.39, "HSE06": -0.69, "DD-PBE0": -1.25, "HISS": -1.07, "HSE06, relaxed": -0.71}, {"member": "cell 8, site 160 (Ga2Zn)", "r²SCAN": -0.48, "HSE06": -0.79, "DD-PBE0": -1.35, "HISS": -1.17, "HSE06, relaxed": -0.8}, {"member": "cell 8, site 77 (Ga2Zn)", "r²SCAN": -0.53, "HSE06": -0.82, "DD-PBE0": -1.33, "HISS": -1.13, "HSE06, relaxed": -0.83}]}, {"quantity": "the level (+2/0) from the conduction edge once each charge has made the most downhill of its lowest few hops, if any, in eV", "methods_and_checks": ["Plane-wave PAW DFT, in periodic amorphous cells of about 72 metal atoms that a learned potential quenched and r²SCAN relaxed. r²SCAN found the structures, and the hybrids are single points there. DD-PBE0 has 1/ε∞ of exact exchange, and HISS is a double range-separated hybrid. \"HSE06, relaxed\" is no single point, but has each structure converged again in HSE06. At each charge DFT relaxed starting structures about the site, and for a full shell that stayed there a learned potential proposed more. The lowest form at the site was taken, which needn't be the lowest in the cell. Where hops were searched, it then settled, step by step, into any lower minimum that it reaches with its electrons kept, either over less than 0.2 eV or, if that minimum is no hop away, by a way no higher than its lowest hop. Values are for the settled form unless they say otherwise. A vacancy lies at that O site of the perfect film which is left over when all O are matched to those by the least movement, so it can move while trapped electrons stay on some of the same metals. An ionised one often settles at another site, and its main level then includes that move. Annealing, which wasn't done, would let an ionised one find lower sites and the glass close up further about it, and so raise its levels. A formation energy has the Fermi level at the conduction edge, counts O from ½O₂ and H from ½H₂ at rest, and has Kumagai and Oba's correction for a charge's images. A level (q/q′) is the Fermi level at which those charges tie. Levels are counted from the same method's conduction edge in the perfect cell, with its atoms at rest, so a negative one is in the gap and a positive one in the band. A site that has no such form, as one that traps nothing, has no value. From each method's conduction edge, 29 levels lay on average 0.57 eV higher in r²SCAN than in the RPA with G₀W₀'s edge, and 0.40 higher in HSE06 (19 and 14% of G₀W₀'s gap). DD-PBE0's and HISS's differed from the RPA's by 2 and 5% of it (root mean squares), though their gaps are 17% wider. In a larger sample r²SCAN's offset from the RPA was about 60% greater in Ga₂O₃ than in In-rich films, and HSE06's 35% (from seven and eight levels), so both probably understate a fall in levels with Ga. Shallow forms may ionise in a larger cell, and are commonest in films with little Ga. We found no measured thermodynamic level or formation energy of this defect in an amorphous film, so those and their trends with composition are unchecked. In crystalline ZnO, each method makes the vacancy deep, with no stable +1 charge, as is observed. Its filled level's depth there was 32% (1.0 eV) less than its absorption peak's energy in HSE06, which misses our bar of 0.8 eV, and 9 to 11% less in DD-PBE0 and HISS. With no bar set, 53 neutral vacancies' filled levels in amorphous InGaZnO₄ were compared with the mean optical depths of states in two sorts of transistor, which were put down to vacancies only by comparison with DFT. On average HSE06's were 17 and 31% too shallow, DD-PBE0's 36 and 13% too deep, and HISS's within 15%. HSE06's gap of amorphous InGaZnO₄ is 21% under measured ones, and DD-PBE0's and HISS's are 8 to 9% over."], "members": [{"member": "cell 1, site 101 (Ga2Zn)", "r²SCAN": 0.38, "HSE06": 0.13, "DD-PBE0": -0.4, "HISS": -0.16, "HSE06, relaxed": 0.11}, {"member": "cell 1, site 114 (Ga3)", "r²SCAN": -0.08, "HSE06": -0.33, "DD-PBE0": -0.87, "HISS": -0.69, "HSE06, relaxed": -0.36}, {"member": "cell 1, site 127 (Ga2Zn)", "r²SCAN": -0.26, "HSE06": -0.52, "DD-PBE0": -1.06, "HISS": -0.87, "HSE06, relaxed": -0.54}, {"member": "cell 1, site 96 (Ga2Zn)", "r²SCAN": -0.05, "HSE06": -0.33, "DD-PBE0": -0.84, "HISS": -0.62, "HSE06, relaxed": -0.36}, {"member": "cell 2, site 126 (Ga2Zn2)", "r²SCAN": 0.13, "HSE06": -0.11, "DD-PBE0": -0.58, "HISS": -0.33, "HSE06, relaxed": -0.13}, {"member": "cell 2, site 149 (Ga3)", "r²SCAN": 0.56, "HSE06": 0.31, "DD-PBE0": -0.21, "HISS": 0.01, "HSE06, relaxed": 0.31}, {"member": "cell 2, site 156 (Ga3)", "r²SCAN": 0.09, "HSE06": -0.2, "DD-PBE0": -0.73, "HISS": -0.52, "HSE06, relaxed": -0.22}, {"member": "cell 2, site 87 (GaZn2)", "r²SCAN": 0.42, "HSE06": 0.19, "DD-PBE0": -0.33, "HISS": -0.07, "HSE06, relaxed": 0.16}, {"member": "cell 3, site 101 (Ga3)", "r²SCAN": -0.43, "HSE06": -0.67, "DD-PBE0": -1.19, "HISS": -0.98, "HSE06, relaxed": -0.69}, {"member": "cell 3, site 103 (Ga2Zn)", "r²SCAN": -0.21, "HSE06": -0.47, "DD-PBE0": -1.01, "HISS": -0.82, "HSE06, relaxed": -0.49}, {"member": "cell 3, site 167 (Ga3)", "r²SCAN": 0.6, "HSE06": 0.42, "DD-PBE0": -0.05, "HISS": 0.24, "HSE06, relaxed": 0.39}, {"member": "cell 3, site 93 (Ga2Zn2)", "r²SCAN": 0.16, "HSE06": -0.1, "DD-PBE0": -0.64, "HISS": -0.45, "HSE06, relaxed": -0.09}, {"member": "cell 4, site 103 (Ga2Zn)", "r²SCAN": -0.05, "HSE06": -0.34, "DD-PBE0": -0.86, "HISS": -0.65, "HSE06, relaxed": -0.36}, {"member": "cell 4, site 104 (Ga2Zn)", "r²SCAN": 0.07, "HSE06": -0.21, "DD-PBE0": -0.76, "HISS": -0.6, "HSE06, relaxed": -0.25}, {"member": "cell 4, site 160 (Ga2Zn)", "r²SCAN": -0.35, "HSE06": -0.65, "DD-PBE0": -1.2, "HISS": -1.04, "HSE06, relaxed": -0.69}, {"member": "cell 4, site 161 (Ga2Zn)", "r²SCAN": -0.08, "HSE06": -0.36, "DD-PBE0": -0.87, "HISS": -0.65}, {"member": "cell 5, site 118 (Ga2Zn2)", "note": "Its defect led to a lower form of the cell.", "r²SCAN": -0.08, "HSE06": -0.34, "DD-PBE0": -0.84, "HISS": -0.57, "HSE06, relaxed": -0.35}, {"member": "cell 5, site 133 (Ga3)", "r²SCAN": -0.38, "HSE06": -0.6, "DD-PBE0": -1.15, "HISS": -0.98, "HSE06, relaxed": -0.61}, {"member": "cell 5, site 152 (Ga2Zn)", "r²SCAN": 0.34, "HSE06": 0.11, "HISS": -0.04, "HSE06, relaxed": 0.09}, {"member": "cell 5, site 164 (Ga2Zn)", "r²SCAN": -0.15, "HSE06": -0.4, "DD-PBE0": -0.94, "HISS": -0.76, "HSE06, relaxed": -0.42}, {"member": "cell 6, site 108 (Ga2Zn)", "r²SCAN": -0.23, "HSE06": -0.5, "DD-PBE0": -1.02, "HISS": -0.78, "HSE06, relaxed": -0.52}, {"member": "cell 6, site 112 (Ga3)", "r²SCAN": -0.73, "HSE06": -0.99, "DD-PBE0": -1.52, "HISS": -1.3, "HSE06, relaxed": -1.01}, {"member": "cell 6, site 79 (Ga3)", "r²SCAN": 0.07, "HSE06": -0.19, "DD-PBE0": -0.71, "HISS": -0.47, "HSE06, relaxed": -0.21}, {"member": "cell 6, site 94 (Ga2Zn)", "r²SCAN": 0.22, "HSE06": -0.03, "DD-PBE0": -0.57, "HISS": -0.36, "HSE06, relaxed": -0.05}, {"member": "cell 7, site 112 (Ga2Zn)", "r²SCAN": -0.08, "HSE06": -0.34, "DD-PBE0": -0.85, "HISS": -0.6}, {"member": "cell 7, site 136 (Ga2Zn)", "r²SCAN": -0.22, "HSE06": -0.48, "DD-PBE0": -1.02, "HISS": -0.83, "HSE06, relaxed": -0.5}, {"member": "cell 7, site 140 (Ga3)", "r²SCAN": -0.03, "HSE06": -0.3, "DD-PBE0": -0.81, "HISS": -0.58, "HSE06, relaxed": -0.33}, {"member": "cell 7, site 88 (Ga2Zn)", "r²SCAN": 0.09, "HSE06": -0.23, "DD-PBE0": -0.76, "HISS": -0.56, "HSE06, relaxed": -0.26}, {"member": "cell 8, site 138 (Ga2Zn2)", "note": "Its defect led to a lower form of the cell.", "r²SCAN": -0.12, "HSE06": -0.38, "DD-PBE0": -0.91, "HISS": -0.69, "HSE06, relaxed": -0.39}, {"member": "cell 8, site 148 (Ga2Zn)", "r²SCAN": -0.39, "HSE06": -0.69, "DD-PBE0": -1.25, "HISS": -1.07, "HSE06, relaxed": -0.71}, {"member": "cell 8, site 160 (Ga2Zn)", "r²SCAN": -0.45, "HSE06": -0.71, "DD-PBE0": -1.24, "HISS": -1.01, "HSE06, relaxed": -0.73}, {"member": "cell 8, site 77 (Ga2Zn)", "r²SCAN": -0.34, "HSE06": -0.62, "DD-PBE0": -1.18, "HISS": -1.04, "HSE06, relaxed": -0.64}]}, {"quantity": "the level (+2/0) from the conduction edge with both charges at the chosen site, before any settling elsewhere, in eV", "methods_and_checks": ["Plane-wave PAW DFT, in periodic amorphous cells of about 72 metal atoms that a learned potential quenched and r²SCAN relaxed. r²SCAN found the structures, and the hybrids are single points there. DD-PBE0 has 1/ε∞ of exact exchange, and HISS is a double range-separated hybrid. \"HSE06, relaxed\" is no single point, but has each structure converged again in HSE06. At each charge DFT relaxed starting structures about the site, and for a full shell that stayed there a learned potential proposed more. The lowest form at the site was taken, which needn't be the lowest in the cell. Where hops were searched, it then settled, step by step, into any lower minimum that it reaches with its electrons kept, either over less than 0.2 eV or, if that minimum is no hop away, by a way no higher than its lowest hop. Values are for the settled form unless they say otherwise. A vacancy lies at that O site of the perfect film which is left over when all O are matched to those by the least movement, so it can move while trapped electrons stay on some of the same metals. An ionised one often settles at another site, and its main level then includes that move. Annealing, which wasn't done, would let an ionised one find lower sites and the glass close up further about it, and so raise its levels. A formation energy has the Fermi level at the conduction edge, counts O from ½O₂ and H from ½H₂ at rest, and has Kumagai and Oba's correction for a charge's images. A level (q/q′) is the Fermi level at which those charges tie. Levels are counted from the same method's conduction edge in the perfect cell, with its atoms at rest, so a negative one is in the gap and a positive one in the band. A site that has no such form, as one that traps nothing, has no value. From each method's conduction edge, 29 levels lay on average 0.57 eV higher in r²SCAN than in the RPA with G₀W₀'s edge, and 0.40 higher in HSE06 (19 and 14% of G₀W₀'s gap). DD-PBE0's and HISS's differed from the RPA's by 2 and 5% of it (root mean squares), though their gaps are 17% wider. In a larger sample r²SCAN's offset from the RPA was about 60% greater in Ga₂O₃ than in In-rich films, and HSE06's 35% (from seven and eight levels), so both probably understate a fall in levels with Ga. Shallow forms may ionise in a larger cell, and are commonest in films with little Ga. We found no measured thermodynamic level or formation energy of this defect in an amorphous film, so those and their trends with composition are unchecked. In crystalline ZnO, each method makes the vacancy deep, with no stable +1 charge, as is observed. Its filled level's depth there was 32% (1.0 eV) less than its absorption peak's energy in HSE06, which misses our bar of 0.8 eV, and 9 to 11% less in DD-PBE0 and HISS. With no bar set, 53 neutral vacancies' filled levels in amorphous InGaZnO₄ were compared with the mean optical depths of states in two sorts of transistor, which were put down to vacancies only by comparison with DFT. On average HSE06's were 17 and 31% too shallow, DD-PBE0's 36 and 13% too deep, and HISS's within 15%. HSE06's gap of amorphous InGaZnO₄ is 21% under measured ones, and DD-PBE0's and HISS's are 8 to 9% over."], "members": [{"member": "cell 1, site 101 (Ga2Zn)", "r²SCAN": -0.45, "HSE06": -0.74, "DD-PBE0": -1.24, "HISS": -1.02, "HSE06, relaxed": -0.76}, {"member": "cell 1, site 114 (Ga3)", "r²SCAN": -0.66, "HSE06": -0.91, "DD-PBE0": -1.42, "HISS": -1.22, "HSE06, relaxed": -0.94}, {"member": "cell 1, site 127 (Ga2Zn)", "r²SCAN": 0.14, "HSE06": -0.09, "DD-PBE0": -0.62, "HISS": -0.41, "HSE06, relaxed": -0.12}, {"member": "cell 1, site 96 (Ga2Zn)", "r²SCAN": -0.49, "HSE06": -0.76, "DD-PBE0": -1.31, "HISS": -1.14, "HSE06, relaxed": -0.79}, {"member": "cell 2, site 126 (Ga2Zn2)", "r²SCAN": -0.2, "HSE06": -0.48, "DD-PBE0": -1.02, "HISS": -0.82, "HSE06, relaxed": -0.51}, {"member": "cell 2, site 149 (Ga3)", "r²SCAN": 0.42, "HSE06": 0.18, "DD-PBE0": -0.36, "HISS": -0.2, "HSE06, relaxed": 0.16}, {"member": "cell 2, site 156 (Ga3)", "r²SCAN": 0.09, "HSE06": -0.2, "DD-PBE0": -0.73, "HISS": -0.52, "HSE06, relaxed": -0.22}, {"member": "cell 2, site 87 (GaZn2)", "r²SCAN": 0.08, "HSE06": -0.15, "DD-PBE0": -0.66, "HISS": -0.41, "HSE06, relaxed": -0.18}, {"member": "cell 3, site 101 (Ga3)", "r²SCAN": -0.89, "HSE06": -1.15, "DD-PBE0": -1.7, "HISS": -1.55, "HSE06, relaxed": -1.17}, {"member": "cell 3, site 103 (Ga2Zn)", "HSE06": -0.65, "DD-PBE0": -1.2, "HISS": -1.04, "HSE06, relaxed": -0.68}, {"member": "cell 3, site 167 (Ga3)", "r²SCAN": -0.39, "HSE06": -0.61, "DD-PBE0": -1.13, "HISS": -0.92, "HSE06, relaxed": -0.64}, {"member": "cell 3, site 93 (Ga2Zn2)", "r²SCAN": -0.11, "HSE06": -0.34, "DD-PBE0": -0.87, "HISS": -0.65}, {"member": "cell 4, site 103 (Ga2Zn)", "r²SCAN": -0.67, "HSE06": -1.0, "DD-PBE0": -1.57, "HISS": -1.43, "HSE06, relaxed": -1.02}, {"member": "cell 4, site 104 (Ga2Zn)", "r²SCAN": -0.44, "HSE06": -0.73, "DD-PBE0": -1.27, "HISS": -1.08}, {"member": "cell 4, site 160 (Ga2Zn)", "r²SCAN": -0.1, "DD-PBE0": -0.9, "HISS": -0.74, "HSE06, relaxed": -0.4}, {"member": "cell 4, site 161 (Ga2Zn)", "r²SCAN": -0.17, "HSE06": -0.42, "DD-PBE0": -0.93, "HISS": -0.73, "HSE06, relaxed": -0.46}, {"member": "cell 5, site 118 (Ga2Zn2)", "note": "Its defect led to a lower form of the cell.", "r²SCAN": -0.14, "HSE06": -0.41, "DD-PBE0": -0.96, "HISS": -0.76, "HSE06, relaxed": -0.43}, {"member": "cell 5, site 133 (Ga3)", "r²SCAN": -0.63, "HSE06": -0.93, "DD-PBE0": -1.49, "HISS": -1.32, "HSE06, relaxed": -0.95}, {"member": "cell 5, site 152 (Ga2Zn)", "r²SCAN": -0.03, "HSE06": -0.26, "DD-PBE0": -0.77, "HISS": -0.5, "HSE06, relaxed": -0.28}, {"member": "cell 5, site 164 (Ga2Zn)", "r²SCAN": -0.34, "HSE06": -0.58, "DD-PBE0": -1.09, "HISS": -0.83, "HSE06, relaxed": -0.6}, {"member": "cell 6, site 108 (Ga2Zn)", "r²SCAN": -0.23, "HSE06": -0.5, "DD-PBE0": -1.02, "HISS": -0.78, "HSE06, relaxed": -0.52}, {"member": "cell 6, site 112 (Ga3)", "r²SCAN": -0.51, "HSE06": -0.76, "DD-PBE0": -1.28, "HISS": -1.09, "HSE06, relaxed": -0.78}, {"member": "cell 6, site 79 (Ga3)", "r²SCAN": -0.39, "HSE06": -0.66, "DD-PBE0": -1.21, "HISS": -1.02, "HSE06, relaxed": -0.68}, {"member": "cell 6, site 94 (Ga2Zn)", "HSE06": -0.62, "DD-PBE0": -1.15, "HISS": -0.98, "HSE06, relaxed": -0.64}, {"member": "cell 7, site 112 (Ga2Zn)", "r²SCAN": -0.3, "HSE06": -0.59, "DD-PBE0": -1.14, "HISS": -0.97, "HSE06, relaxed": -0.63}, {"member": "cell 7, site 136 (Ga2Zn)", "r²SCAN": -0.22, "HSE06": -0.48, "DD-PBE0": -1.02, "HISS": -0.83, "HSE06, relaxed": -0.5}, {"member": "cell 7, site 140 (Ga3)", "r²SCAN": -0.4, "HSE06": -0.66, "DD-PBE0": -1.19, "HISS": -0.95, "HSE06, relaxed": -0.68}, {"member": "cell 7, site 88 (Ga2Zn)", "r²SCAN": 0.09, "HSE06": -0.23, "DD-PBE0": -0.76, "HISS": -0.56, "HSE06, relaxed": -0.26}, {"member": "cell 8, site 138 (Ga2Zn2)", "note": "Its defect led to a lower form of the cell.", "r²SCAN": -0.12, "HSE06": -0.38, "DD-PBE0": -0.91, "HISS": -0.69, "HSE06, relaxed": -0.39}, {"member": "cell 8, site 148 (Ga2Zn)", "r²SCAN": -0.39, "HSE06": -0.69, "DD-PBE0": -1.25, "HISS": -1.07, "HSE06, relaxed": -0.71}, {"member": "cell 8, site 160 (Ga2Zn)", "r²SCAN": -0.48, "HSE06": -0.79, "DD-PBE0": -1.35, "HISS": -1.17, "HSE06, relaxed": -0.8}, {"member": "cell 8, site 77 (Ga2Zn)", "r²SCAN": -0.53, "HSE06": -0.82, "DD-PBE0": -1.33, "HISS": -1.13, "HSE06, relaxed": -0.83}]}, {"quantity": "the formation energy at charge +2, in eV", "methods_and_checks": ["Plane-wave PAW DFT, in periodic amorphous cells of about 72 metal atoms that a learned potential quenched and r²SCAN relaxed. r²SCAN found the structures, and the hybrids are single points there. DD-PBE0 has 1/ε∞ of exact exchange, and HISS is a double range-separated hybrid. \"HSE06, relaxed\" is no single point, but has each structure converged again in HSE06. At each charge DFT relaxed starting structures about the site, and for a full shell that stayed there a learned potential proposed more. The lowest form at the site was taken, which needn't be the lowest in the cell. Where hops were searched, it then settled, step by step, into any lower minimum that it reaches with its electrons kept, either over less than 0.2 eV or, if that minimum is no hop away, by a way no higher than its lowest hop. Values are for the settled form unless they say otherwise. A vacancy lies at that O site of the perfect film which is left over when all O are matched to those by the least movement, so it can move while trapped electrons stay on some of the same metals. An ionised one often settles at another site, and its main level then includes that move. Annealing, which wasn't done, would let an ionised one find lower sites and the glass close up further about it, and so raise its levels. A formation energy has the Fermi level at the conduction edge, counts O from ½O₂ and H from ½H₂ at rest, and has Kumagai and Oba's correction for a charge's images. A level (q/q′) is the Fermi level at which those charges tie. Levels are counted from the same method's conduction edge in the perfect cell, with its atoms at rest, so a negative one is in the gap and a positive one in the band. A site that has no such form, as one that traps nothing, has no value. From each method's conduction edge, 29 levels lay on average 0.57 eV higher in r²SCAN than in the RPA with G₀W₀'s edge, and 0.40 higher in HSE06 (19 and 14% of G₀W₀'s gap). DD-PBE0's and HISS's differed from the RPA's by 2 and 5% of it (root mean squares), though their gaps are 17% wider. In a larger sample r²SCAN's offset from the RPA was about 60% greater in Ga₂O₃ than in In-rich films, and HSE06's 35% (from seven and eight levels), so both probably understate a fall in levels with Ga. Shallow forms may ionise in a larger cell, and are commonest in films with little Ga. We found no measured thermodynamic level or formation energy of this defect in an amorphous film, so those and their trends with composition are unchecked. In crystalline ZnO, each method makes the vacancy deep, with no stable +1 charge, as is observed. Its filled level's depth there was 32% (1.0 eV) less than its absorption peak's energy in HSE06, which misses our bar of 0.8 eV, and 9 to 11% less in DD-PBE0 and HISS. With no bar set, 53 neutral vacancies' filled levels in amorphous InGaZnO₄ were compared with the mean optical depths of states in two sorts of transistor, which were put down to vacancies only by comparison with DFT. On average HSE06's were 17 and 31% too shallow, DD-PBE0's 36 and 13% too deep, and HISS's within 15%. HSE06's gap of amorphous InGaZnO₄ is 21% under measured ones, and DD-PBE0's and HISS's are 8 to 9% over."], "members": [{"member": "cell 1, site 101 (Ga2Zn)", "r²SCAN": 5.29, "HSE06": 5.7, "DD-PBE0": 6.84, "HISS": 6.71, "HSE06, relaxed": 5.75}, {"member": "cell 1, site 114 (Ga3)", "r²SCAN": 5.82, "HSE06": 6.17, "DD-PBE0": 7.35, "HISS": 7.24, "HSE06, relaxed": 6.21}, {"member": "cell 1, site 127 (Ga2Zn)", "r²SCAN": 3.59, "HSE06": 3.89, "DD-PBE0": 5.06, "HISS": 4.87, "HSE06, relaxed": 3.93}, {"member": "cell 1, site 96 (Ga2Zn)", "r²SCAN": 5.04, "HSE06": 5.42, "DD-PBE0": 6.61, "HISS": 6.52, "HSE06, relaxed": 5.47}, {"member": "cell 2, site 126 (Ga2Zn2)", "r²SCAN": 4.33, "HSE06": 4.76, "DD-PBE0": 5.98, "HISS": 5.86, "HSE06, relaxed": 4.8}, {"member": "cell 2, site 149 (Ga3)", "r²SCAN": 3.47, "HSE06": 3.83, "DD-PBE0": 5.06, "HISS": 5.06, "HSE06, relaxed": 3.86}, {"member": "cell 2, site 156 (Ga3)", "r²SCAN": 4.09, "HSE06": 4.48, "DD-PBE0": 5.68, "HISS": 5.55, "HSE06, relaxed": 4.53}, {"member": "cell 2, site 87 (GaZn2)", "r²SCAN": 3.75, "HSE06": 4.08, "DD-PBE0": 5.23, "HISS": 5.04, "HSE06, relaxed": 4.12}, {"member": "cell 3, site 101 (Ga3)", "note": "Its own metals are Ga3Zn.", "r²SCAN": 4.68, "HSE06": 5.09, "DD-PBE0": 6.34, "HISS": 6.28, "HSE06, relaxed": 5.14}, {"member": "cell 3, site 103 (Ga2Zn)", "r²SCAN": 4.76, "HSE06": 5.14, "DD-PBE0": 6.35, "HISS": 6.31, "HSE06, relaxed": 5.19}, {"member": "cell 3, site 167 (Ga3)", "r²SCAN": 5.4, "HSE06": 5.73, "DD-PBE0": 6.93, "HISS": 6.88, "HSE06, relaxed": 5.77}, {"member": "cell 3, site 93 (Ga2Zn2)", "r²SCAN": 4.1, "HSE06": 4.4, "DD-PBE0": 5.57, "HISS": 5.43, "HSE06, relaxed": 4.44}, {"member": "cell 4, site 103 (Ga2Zn)", "r²SCAN": 5.33, "HSE06": 5.67, "DD-PBE0": 6.8, "HISS": 6.61, "HSE06, relaxed": 5.71}, {"member": "cell 4, site 104 (Ga2Zn)", "r²SCAN": 3.26, "HSE06": 3.68, "DD-PBE0": 4.95, "HISS": 4.95, "HSE06, relaxed": 3.74}, {"member": "cell 4, site 160 (Ga2Zn)", "r²SCAN": 3.93, "HSE06": 4.24, "DD-PBE0": 5.38, "HISS": 5.25, "HSE06, relaxed": 4.31}, {"member": "cell 4, site 161 (Ga2Zn)", "r²SCAN": 4.27, "HSE06": 4.59, "DD-PBE0": 5.75, "HISS": 5.63, "HSE06, relaxed": 4.66}, {"member": "cell 5, site 118 (Ga2Zn2)", "note": "Its defect led to a lower form of the cell.", "r²SCAN": 4.25, "HSE06": 4.55, "DD-PBE0": 5.73, "HISS": 5.49, "HSE06, relaxed": 4.57}, {"member": "cell 5, site 133 (Ga3)", "r²SCAN": 5.28, "HSE06": 5.8, "DD-PBE0": 7.07, "HISS": 7.09, "HSE06, relaxed": 5.83}, {"member": "cell 5, site 152 (Ga2Zn)", "r²SCAN": 3.05, "HSE06": 3.4, "DD-PBE0": 4.54, "HISS": 4.23, "HSE06, relaxed": 3.44}, {"member": "cell 5, site 164 (Ga2Zn)", "r²SCAN": 4.59, "HSE06": 4.9, "DD-PBE0": 6.06, "HISS": 5.87, "HSE06, relaxed": 4.93}, {"member": "cell 6, site 108 (Ga2Zn)", "r²SCAN": 4.0, "HSE06": 4.34, "DD-PBE0": 5.48, "HISS": 5.26, "HSE06, relaxed": 4.38}, {"member": "cell 6, site 112 (Ga3)", "r²SCAN": 4.54, "HSE06": 4.91, "DD-PBE0": 6.09, "HISS": 5.94, "HSE06, relaxed": 4.94}, {"member": "cell 6, site 79 (Ga3)", "note": "Its own metals are Ga2Zn.", "r²SCAN": 4.5, "HSE06": 4.91, "DD-PBE0": 6.1, "HISS": 5.99, "HSE06, relaxed": 4.93}, {"member": "cell 6, site 94 (Ga2Zn)", "r²SCAN": 3.57, "HSE06": 3.91, "DD-PBE0": 5.08, "HISS": 4.91, "HSE06, relaxed": 3.95}, {"member": "cell 7, site 112 (Ga2Zn)", "note": "Its own metals are Ga3.", "r²SCAN": 3.83, "HSE06": 4.2, "DD-PBE0": 5.34, "HISS": 5.11, "HSE06, relaxed": 4.29}, {"member": "cell 7, site 136 (Ga2Zn)", "r²SCAN": 3.6, "HSE06": 3.9, "DD-PBE0": 5.05, "HISS": 4.86, "HSE06, relaxed": 3.96}, {"member": "cell 7, site 140 (Ga3)", "r²SCAN": 4.87, "HSE06": 5.23, "DD-PBE0": 6.43, "HISS": 6.37, "HSE06, relaxed": 5.3}, {"member": "cell 7, site 88 (Ga2Zn)", "r²SCAN": 3.24, "HSE06": 3.73, "DD-PBE0": 4.93, "HISS": 4.83, "HSE06, relaxed": 3.84}, {"member": "cell 8, site 138 (Ga2Zn2)", "note": "Its defect led to a lower form of the cell.", "r²SCAN": 4.41, "HSE06": 4.75, "DD-PBE0": 5.96, "HISS": 5.77, "HSE06, relaxed": 4.78}, {"member": "cell 8, site 148 (Ga2Zn)", "r²SCAN": 4.59, "HSE06": 5.02, "DD-PBE0": 6.24, "HISS": 6.18, "HSE06, relaxed": 5.06}, {"member": "cell 8, site 160 (Ga2Zn)", "r²SCAN": 5.12, "HSE06": 5.58, "DD-PBE0": 6.86, "HISS": 6.84, "HSE06, relaxed": 5.6}, {"member": "cell 8, site 77 (Ga2Zn)", "r²SCAN": 5.31, "HSE06": 5.75, "DD-PBE0": 6.93, "HISS": 6.82, "HSE06, relaxed": 5.78}], "agreement": {"margin": 0.05, "all methods": {"on_each_member's_sign": {"agree": 32, "disagree": 0}, "on_each_pair's_order": {"agree": 455, "disagree": 12, "too_close_to_tell": 29}}, "HSE06 against r²SCAN": {"on_each_member's_sign": {"agree": 32, "disagree": 0}, "on_each_pair's_order": {"agree": 473, "disagree": 1, "too_close_to_tell": 22}, "mean_difference": 0.372, "mean_absolute_difference_as_percent_of_the_mean_size": 8.5, "mean_absolute_difference_in_changes_between_members_as_percent_of_their_mean_size": 7.6}, "DD-PBE0 against r²SCAN": {"on_each_member's_sign": {"agree": 32, "disagree": 0}, "on_each_pair's_order": {"agree": 468, "disagree": 2, "too_close_to_tell": 26}, "mean_difference": 1.56, "mean_absolute_difference_as_percent_of_the_mean_size": 35.7, "mean_absolute_difference_in_changes_between_members_as_percent_of_their_mean_size": 11.9}, "HISS against r²SCAN": {"on_each_member's_sign": {"agree": 32, "disagree": 0}, "on_each_pair's_order": {"agree": 459, "disagree": 11, "too_close_to_tell": 26}, "mean_difference": 1.43, "mean_absolute_difference_as_percent_of_the_mean_size": 32.8, "mean_absolute_difference_in_changes_between_members_as_percent_of_their_mean_size": 21.1}, "HSE06, relaxed against r²SCAN": {"on_each_member's_sign": {"agree": 32, "disagree": 0}, "on_each_pair's_order": {"agree": 471, "disagree": 1, "too_close_to_tell": 24}, "mean_difference": 0.417, "mean_absolute_difference_as_percent_of_the_mean_size": 9.5, "mean_absolute_difference_in_changes_between_members_as_percent_of_their_mean_size": 8.1}}}, {"quantity": "the formation energy at charge 0, in eV", "methods_and_checks": ["Plane-wave PAW DFT, in periodic amorphous cells of about 72 metal atoms that a learned potential quenched and r²SCAN relaxed. r²SCAN found the structures, and the hybrids are single points there. DD-PBE0 has 1/ε∞ of exact exchange, and HISS is a double range-separated hybrid. \"HSE06, relaxed\" is no single point, but has each structure converged again in HSE06. At each charge DFT relaxed starting structures about the site, and for a full shell that stayed there a learned potential proposed more. The lowest form at the site was taken, which needn't be the lowest in the cell. Where hops were searched, it then settled, step by step, into any lower minimum that it reaches with its electrons kept, either over less than 0.2 eV or, if that minimum is no hop away, by a way no higher than its lowest hop. Values are for the settled form unless they say otherwise. A vacancy lies at that O site of the perfect film which is left over when all O are matched to those by the least movement, so it can move while trapped electrons stay on some of the same metals. An ionised one often settles at another site, and its main level then includes that move. Annealing, which wasn't done, would let an ionised one find lower sites and the glass close up further about it, and so raise its levels. A formation energy has the Fermi level at the conduction edge, counts O from ½O₂ and H from ½H₂ at rest, and has Kumagai and Oba's correction for a charge's images. A level (q/q′) is the Fermi level at which those charges tie. Levels are counted from the same method's conduction edge in the perfect cell, with its atoms at rest, so a negative one is in the gap and a positive one in the band. A site that has no such form, as one that traps nothing, has no value. From each method's conduction edge, 29 levels lay on average 0.57 eV higher in r²SCAN than in the RPA with G₀W₀'s edge, and 0.40 higher in HSE06 (19 and 14% of G₀W₀'s gap). DD-PBE0's and HISS's differed from the RPA's by 2 and 5% of it (root mean squares), though their gaps are 17% wider. In a larger sample r²SCAN's offset from the RPA was about 60% greater in Ga₂O₃ than in In-rich films, and HSE06's 35% (from seven and eight levels), so both probably understate a fall in levels with Ga. Shallow forms may ionise in a larger cell, and are commonest in films with little Ga. We found no measured thermodynamic level or formation energy of this defect in an amorphous film, so those and their trends with composition are unchecked. In crystalline ZnO, each method makes the vacancy deep, with no stable +1 charge, as is observed. Its filled level's depth there was 32% (1.0 eV) less than its absorption peak's energy in HSE06, which misses our bar of 0.8 eV, and 9 to 11% less in DD-PBE0 and HISS. With no bar set, 53 neutral vacancies' filled levels in amorphous InGaZnO₄ were compared with the mean optical depths of states in two sorts of transistor, which were put down to vacancies only by comparison with DFT. On average HSE06's were 17 and 31% too shallow, DD-PBE0's 36 and 13% too deep, and HISS's within 15%. HSE06's gap of amorphous InGaZnO₄ is 21% under measured ones, and DD-PBE0's and HISS's are 8 to 9% over."], "members": [{"member": "cell 1, site 101 (Ga2Zn)", "r²SCAN": 4.38, "HSE06": 4.23, "DD-PBE0": 4.36, "HISS": 4.66, "HSE06, relaxed": 4.23}, {"member": "cell 1, site 114 (Ga3)", "r²SCAN": 4.49, "HSE06": 4.35, "DD-PBE0": 4.5, "HISS": 4.8, "HSE06, relaxed": 4.34}, {"member": "cell 1, site 127 (Ga2Zn)", "r²SCAN": 3.88, "HSE06": 3.7, "DD-PBE0": 3.81, "HISS": 4.06, "HSE06, relaxed": 3.69}, {"member": "cell 1, site 96 (Ga2Zn)", "r²SCAN": 4.05, "HSE06": 3.89, "DD-PBE0": 3.98, "HISS": 4.24, "HSE06, relaxed": 3.89}, {"member": "cell 2, site 126 (Ga2Zn2)", "r²SCAN": 3.94, "HSE06": 3.79, "DD-PBE0": 3.94, "HISS": 4.22, "HSE06, relaxed": 3.79}, {"member": "cell 2, site 149 (Ga3)", "r²SCAN": 4.3, "HSE06": 4.18, "DD-PBE0": 4.34, "HISS": 4.66, "HSE06, relaxed": 4.18}, {"member": "cell 2, site 156 (Ga3)", "r²SCAN": 4.27, "HSE06": 4.09, "DD-PBE0": 4.22, "HISS": 4.5, "HSE06, relaxed": 4.08}, {"member": "cell 2, site 87 (GaZn2)", "r²SCAN": 3.91, "HSE06": 3.78, "DD-PBE0": 3.92, "HISS": 4.22, "HSE06, relaxed": 3.76}, {"member": "cell 3, site 101 (Ga3)", "r²SCAN": 3.98, "HSE06": 3.81, "DD-PBE0": 3.91, "HISS": 4.14, "HSE06, relaxed": 3.81}, {"member": "cell 3, site 103 (Ga2Zn)", "r²SCAN": 4.01, "HSE06": 3.83, "DD-PBE0": 3.95, "HISS": 4.23, "HSE06, relaxed": 3.83}, {"member": "cell 3, site 167 (Ga3)", "r²SCAN": 4.63, "HSE06": 4.5, "DD-PBE0": 4.67, "HISS": 5.03, "HSE06, relaxed": 4.49}, {"member": "cell 3, site 93 (Ga2Zn2)", "r²SCAN": 3.89, "HSE06": 3.71, "DD-PBE0": 3.84, "HISS": 4.12, "HSE06, relaxed": 3.71}, {"member": "cell 4, site 103 (Ga2Zn)", "note": "Its own metals are Ga3.", "r²SCAN": 3.87, "HSE06": 3.56, "DD-PBE0": 3.6, "HISS": 3.72, "HSE06, relaxed": 3.57}, {"member": "cell 4, site 104 (Ga2Zn)", "r²SCAN": 3.88, "HSE06": 3.79, "DD-PBE0": 3.94, "HISS": 4.24, "HSE06, relaxed": 3.78}, {"member": "cell 4, site 160 (Ga2Zn)", "r²SCAN": 3.74, "HSE06": 3.5, "DD-PBE0": 3.59, "HISS": 3.77, "HSE06, relaxed": 3.51}, {"member": "cell 4, site 161 (Ga2Zn)", "r²SCAN": 3.93, "HSE06": 3.76, "DD-PBE0": 3.88, "HISS": 4.18, "HSE06, relaxed": 3.75}, {"member": "cell 5, site 118 (Ga2Zn2)", "note": "Its defect led to a lower form of the cell.", "r²SCAN": 3.96, "HSE06": 3.72, "DD-PBE0": 3.81, "HISS": 3.97, "HSE06, relaxed": 3.72}, {"member": "cell 5, site 133 (Ga3)", "r²SCAN": 4.01, "HSE06": 3.94, "DD-PBE0": 4.1, "HISS": 4.45, "HSE06, relaxed": 3.94}, {"member": "cell 5, site 152 (Ga2Zn)", "r²SCAN": 3.72, "HSE06": 3.63, "DD-PBE0": 3.8, "HISS": 4.14, "HSE06, relaxed": 3.62}, {"member": "cell 5, site 164 (Ga2Zn)", "r²SCAN": 3.9, "HSE06": 3.73, "DD-PBE0": 3.89, "HISS": 4.21, "HSE06, relaxed": 3.73}, {"member": "cell 6, site 108 (Ga2Zn)", "r²SCAN": 3.53, "HSE06": 3.34, "DD-PBE0": 3.45, "HISS": 3.69, "HSE06, relaxed": 3.34}, {"member": "cell 6, site 112 (Ga3)", "r²SCAN": 3.52, "HSE06": 3.38, "DD-PBE0": 3.52, "HISS": 3.75, "HSE06, relaxed": 3.38}, {"member": "cell 6, site 79 (Ga3)", "r²SCAN": 4.32, "HSE06": 4.23, "DD-PBE0": 4.4, "HISS": 4.76, "HSE06, relaxed": 4.23}, {"member": "cell 6, site 94 (Ga2Zn)", "r²SCAN": 4.41, "HSE06": 4.27, "DD-PBE0": 4.37, "HISS": 4.63, "HSE06, relaxed": 4.26}, {"member": "cell 7, site 112 (Ga2Zn)", "r²SCAN": 4.0, "HSE06": 3.81, "DD-PBE0": 3.89, "HISS": 4.11, "HSE06, relaxed": 3.83}, {"member": "cell 7, site 136 (Ga2Zn)", "r²SCAN": 3.17, "HSE06": 2.94, "DD-PBE0": 3.01, "HISS": 3.2, "HSE06, relaxed": 2.96}, {"member": "cell 7, site 140 (Ga3)", "r²SCAN": 4.06, "HSE06": 3.91, "DD-PBE0": 4.06, "HISS": 4.47, "HSE06, relaxed": 3.94}, {"member": "cell 7, site 88 (Ga2Zn)", "r²SCAN": 3.41, "HSE06": 3.28, "DD-PBE0": 3.41, "HISS": 3.71, "HSE06, relaxed": 3.31}, {"member": "cell 8, site 138 (Ga2Zn2)", "note": "Its defect led to a lower form of the cell.", "r²SCAN": 4.17, "HSE06": 4.0, "DD-PBE0": 4.13, "HISS": 4.4, "HSE06, relaxed": 3.99}, {"member": "cell 8, site 148 (Ga2Zn)", "r²SCAN": 3.81, "HSE06": 3.63, "DD-PBE0": 3.75, "HISS": 4.04, "HSE06, relaxed": 3.63}, {"member": "cell 8, site 160 (Ga2Zn)", "r²SCAN": 4.16, "HSE06": 4.0, "DD-PBE0": 4.16, "HISS": 4.51, "HSE06, relaxed": 4.0}, {"member": "cell 8, site 77 (Ga2Zn)", "r²SCAN": 4.24, "HSE06": 4.12, "DD-PBE0": 4.26, "HISS": 4.56, "HSE06, relaxed": 4.12}], "agreement": {"margin": 0.05, "all methods": {"on_each_member's_sign": {"agree": 32, "disagree": 0}, "on_each_pair's_order": {"agree": 388, "disagree": 21, "too_close_to_tell": 87}}, "HSE06 against r²SCAN": {"on_each_member's_sign": {"agree": 32, "disagree": 0}, "on_each_pair's_order": {"agree": 423, "disagree": 3, "too_close_to_tell": 70}, "mean_difference": -0.161, "mean_absolute_difference_as_percent_of_the_mean_size": 4.0, "mean_absolute_difference_in_changes_between_members_as_percent_of_their_mean_size": 15.1}, "DD-PBE0 against r²SCAN": {"on_each_member's_sign": {"agree": 32, "disagree": 0}, "on_each_pair's_order": {"agree": 411, "disagree": 4, "too_close_to_tell": 81}, "mean_difference": -0.0338, "mean_absolute_difference_as_percent_of_the_mean_size": 1.5, "mean_absolute_difference_in_changes_between_members_as_percent_of_their_mean_size": 24.2}, "HISS against r²SCAN": {"on_each_member's_sign": {"agree": 32, "disagree": 0}, "on_each_pair's_order": {"agree": 388, "disagree": 21, "too_close_to_tell": 87}, "mean_difference": 0.245, "mean_absolute_difference_as_percent_of_the_mean_size": 6.4, "mean_absolute_difference_in_changes_between_members_as_percent_of_their_mean_size": 42.3}, "HSE06, relaxed against r²SCAN": {"on_each_member's_sign": {"agree": 32, "disagree": 0}, "on_each_pair's_order": {"agree": 423, "disagree": 2, "too_close_to_tell": 71}, "mean_difference": -0.16, "mean_absolute_difference_as_percent_of_the_mean_size": 4.0, "mean_absolute_difference_in_changes_between_members_as_percent_of_their_mean_size": 14.7}}}, {"quantity": "the barrier of the lowest hop found at charge +2 (the vacancy moves), in eV", "methods_and_checks": ["Plane-wave PAW DFT, in periodic amorphous cells of about 72 metal atoms that a learned potential quenched and r²SCAN relaxed. r²SCAN found the structures, and the hybrids are single points there. DD-PBE0 has 1/ε∞ of exact exchange, and HISS is a double range-separated hybrid. \"HSE06, relaxed\" is no single point, but has each structure converged again in HSE06. At each charge DFT relaxed starting structures about the site, and for a full shell that stayed there a learned potential proposed more. The lowest form at the site was taken, which needn't be the lowest in the cell. Where hops were searched, it then settled, step by step, into any lower minimum that it reaches with its electrons kept, either over less than 0.2 eV or, if that minimum is no hop away, by a way no higher than its lowest hop. Values are for the settled form unless they say otherwise. A vacancy lies at that O site of the perfect film which is left over when all O are matched to those by the least movement, so it can move while trapped electrons stay on some of the same metals. An ionised one often settles at another site, and its main level then includes that move. Annealing, which wasn't done, would let an ionised one find lower sites and the glass close up further about it, and so raise its levels. A hop moves an O or H by over 1.5 Å to another site, or changes what an H is bonded to. It keeps any trapped electrons at every minimum and saddle on its way, and in r²SCAN has a barrier back of at least 0.15 eV. Its barrier is r²SCAN's highest saddle over the start, with no zero-point energy or correction for images. Where it has several, those within 0.1 eV of that one were tested too, and some lower ones, as where its prefactor is large. Its rate adds the waiting time over any of them that lengthens the wait by a quarter or more in some method. An untested one may still be the slowest. A rate is along that one way, and counts no time in any minimum but the start. A hop's end may fall further. A single hop may be undone, so these aren't the activation energies of diffusion. A hop is a site's lowest of its sort in r²SCAN, even where the defect would sooner ionise. A site has no value where none of that sort was converged, and may have none where its search suggests a lower one, so those that have one needn't be typical. Nor has it one in a method in which the hop is shallow, with a filled level at its start or a counted saddle over the conduction edge or within 0.3 eV of it. Against the RPA at the same structures, 36 barriers of defects with H were on average 12% lower in r²SCAN, and 7 to 8% in HSE06 and DD-PBE0, while HISS's scattered by 12%. For 24 of bare vacancies, the root mean square difference was 5% in HSE06 and DD-PBE0, 10% in r²SCAN and 14% in HISS. Converged again in cells eight times as large, in r²SCAN at the lower cutoff, 61 barriers moved by 0.10 eV (root mean square; 12% of their mean), and most where the defect rearranges the film widely. Nine more had saddles whose filled level lay over r²SCAN's conduction edge or within 0.3 eV of it, and at least four of those ionised. Even with their electrons kept at the defect, the nine fell by 25% on average (17% in HSE06 at those structures), and two by over 75%. We found no measured barrier or rate that is known to be this defect's, so these values are unchecked. Models of films' anneals and transistors' drift that were built on like calculations have missed their tests against measurements."], "members": [{"member": "cell 1, site 101 (Ga2Zn)", "r²SCAN": 0.28, "HSE06": 0.34, "DD-PBE0": 0.44, "HISS": 0.52, "HSE06, relaxed": 0.35}, {"member": "cell 1, site 114 (Ga3)", "r²SCAN": 0.58, "HSE06": 0.66, "DD-PBE0": 0.76, "HISS": 0.84, "HSE06, relaxed": 0.66}, {"member": "cell 1, site 127 (Ga2Zn)", "r²SCAN": 0.22, "HSE06": 0.23, "DD-PBE0": 0.24, "HISS": 0.23, "HSE06, relaxed": 0.24}, {"member": "cell 1, site 96 (Ga2Zn)", "r²SCAN": 0.7, "HSE06": 0.75, "DD-PBE0": 0.79, "HISS": 0.83, "HSE06, relaxed": 0.75}, {"member": "cell 2, site 126 (Ga2Zn2)", "r²SCAN": 0.41, "HSE06": 0.4, "DD-PBE0": 0.41, "HISS": 0.47, "HSE06, relaxed": 0.4}, {"member": "cell 2, site 149 (Ga3)", "r²SCAN": 0.25, "HSE06": 0.29, "DD-PBE0": 0.32, "HISS": 0.32, "HSE06, relaxed": 0.29}, {"member": "cell 2, site 156 (Ga3)", "r²SCAN": 0.68, "HSE06": 0.72, "DD-PBE0": 0.74, "HISS": 0.79, "HSE06, relaxed": 0.72}, {"member": "cell 2, site 87 (GaZn2)", "r²SCAN": 0.25, "HSE06": 0.28, "DD-PBE0": 0.33, "HISS": 0.38, "HSE06, relaxed": 0.28}, {"member": "cell 3, site 101 (Ga3)", "note": "Its own metals are Ga3Zn.", "r²SCAN": 0.85, "HSE06": 0.81, "DD-PBE0": 0.78, "HISS": 0.72, "HSE06, relaxed": 0.82}, {"member": "cell 3, site 103 (Ga2Zn)", "r²SCAN": 0.22, "HSE06": 0.23, "DD-PBE0": 0.27, "HISS": 0.34, "HSE06, relaxed": 0.23}, {"member": "cell 3, site 167 (Ga3)", "r²SCAN": 0.47, "HSE06": 0.6, "DD-PBE0": 0.62, "HISS": 0.67, "HSE06, relaxed": 0.6}, {"member": "cell 3, site 93 (Ga2Zn2)", "r²SCAN": 0.63, "HSE06": 0.63, "DD-PBE0": 0.63, "HISS": 0.62, "HSE06, relaxed": 0.63}, {"member": "cell 4, site 103 (Ga2Zn)", "r²SCAN": 0.21, "HSE06": 0.25, "DD-PBE0": 0.29, "HISS": 0.32, "HSE06, relaxed": 0.26}, {"member": "cell 4, site 104 (Ga2Zn)", "r²SCAN": 1.15, "HSE06": 1.14, "DD-PBE0": 1.13, "HISS": 1.11, "HSE06, relaxed": 1.14}, {"member": "cell 4, site 161 (Ga2Zn)", "r²SCAN": 0.45, "HSE06": 0.58, "DD-PBE0": 0.66, "HISS": 0.73, "HSE06, relaxed": 0.59}, {"member": "cell 5, site 118 (Ga2Zn2)", "note": "Its defect led to a lower form of the cell.", "r²SCAN": 0.35, "HSE06": 0.34, "DD-PBE0": 0.34, "HSE06, relaxed": 0.34}, {"member": "cell 5, site 133 (Ga3)", "r²SCAN": 0.39, "HSE06": 0.36, "DD-PBE0": 0.41, "HISS": 0.47}, {"member": "cell 5, site 164 (Ga2Zn)", "r²SCAN": 0.71, "HSE06": 0.79, "DD-PBE0": 0.87, "HISS": 1.02, "HSE06, relaxed": 0.78}, {"member": "cell 6, site 108 (Ga2Zn)", "r²SCAN": 1.12, "HSE06": 1.18, "DD-PBE0": 1.35, "HISS": 1.62, "HSE06, relaxed": 1.18}, {"member": "cell 6, site 112 (Ga3)", "r²SCAN": 0.73, "HSE06": 0.82, "DD-PBE0": 0.91, "HISS": 1.07, "HSE06, relaxed": 0.83}, {"member": "cell 6, site 79 (Ga3)", "note": "Its own metals are Ga2Zn.", "r²SCAN": 0.54, "HSE06": 0.56, "DD-PBE0": 0.59, "HISS": 0.62, "HSE06, relaxed": 0.56}, {"member": "cell 6, site 94 (Ga2Zn)", "r²SCAN": 1.32, "HSE06": 1.38, "DD-PBE0": 1.42, "HISS": 1.42, "HSE06, relaxed": 1.38}, {"member": "cell 7, site 112 (Ga2Zn)", "note": "Its own metals are Ga3.", "r²SCAN": 1.16, "HSE06": 1.16, "DD-PBE0": 1.2, "HISS": 1.22, "HSE06, relaxed": 1.15}, {"member": "cell 7, site 136 (Ga2Zn)", "r²SCAN": 0.49, "HSE06": 0.52, "DD-PBE0": 0.54, "HISS": 0.61, "HSE06, relaxed": 0.53}, {"member": "cell 7, site 140 (Ga3)", "r²SCAN": 0.73, "HSE06": 0.69, "DD-PBE0": 0.68, "HISS": 0.65, "HSE06, relaxed": 0.69}, {"member": "cell 7, site 88 (Ga2Zn)", "r²SCAN": 2.9, "HSE06": 2.9, "DD-PBE0": 2.99, "HISS": 3.19, "HSE06, relaxed": 2.9}, {"member": "cell 8, site 138 (Ga2Zn2)", "note": "Its defect led to a lower form of the cell.", "r²SCAN": 0.89, "HSE06": 0.96, "DD-PBE0": 1.01, "HISS": 1.09, "HSE06, relaxed": 0.96}, {"member": "cell 8, site 148 (Ga2Zn)", "r²SCAN": 1.08, "HSE06": 1.15, "DD-PBE0": 1.17, "HISS": 1.15, "HSE06, relaxed": 1.16}, {"member": "cell 8, site 160 (Ga2Zn)", "r²SCAN": 1.0, "HSE06": 1.08, "DD-PBE0": 1.15, "HISS": 1.29, "HSE06, relaxed": 1.05}, {"member": "cell 8, site 77 (Ga2Zn)", "r²SCAN": 0.65, "HSE06": 0.65, "DD-PBE0": 0.71, "HISS": 0.8, "HSE06, relaxed": 0.66}]}, {"quantity": "the barrier of the lowest hop found at charge 0 (the vacancy moves), in eV", "methods_and_checks": ["Plane-wave PAW DFT, in periodic amorphous cells of about 72 metal atoms that a learned potential quenched and r²SCAN relaxed. r²SCAN found the structures, and the hybrids are single points there. DD-PBE0 has 1/ε∞ of exact exchange, and HISS is a double range-separated hybrid. \"HSE06, relaxed\" is no single point, but has each structure converged again in HSE06. At each charge DFT relaxed starting structures about the site, and for a full shell that stayed there a learned potential proposed more. The lowest form at the site was taken, which needn't be the lowest in the cell. Where hops were searched, it then settled, step by step, into any lower minimum that it reaches with its electrons kept, either over less than 0.2 eV or, if that minimum is no hop away, by a way no higher than its lowest hop. Values are for the settled form unless they say otherwise. A vacancy lies at that O site of the perfect film which is left over when all O are matched to those by the least movement, so it can move while trapped electrons stay on some of the same metals. An ionised one often settles at another site, and its main level then includes that move. Annealing, which wasn't done, would let an ionised one find lower sites and the glass close up further about it, and so raise its levels. A hop moves an O or H by over 1.5 Å to another site, or changes what an H is bonded to. It keeps any trapped electrons at every minimum and saddle on its way, and in r²SCAN has a barrier back of at least 0.15 eV. Its barrier is r²SCAN's highest saddle over the start, with no zero-point energy or correction for images. Where it has several, those within 0.1 eV of that one were tested too, and some lower ones, as where its prefactor is large. Its rate adds the waiting time over any of them that lengthens the wait by a quarter or more in some method. An untested one may still be the slowest. A rate is along that one way, and counts no time in any minimum but the start. A hop's end may fall further. A single hop may be undone, so these aren't the activation energies of diffusion. A hop is a site's lowest of its sort in r²SCAN, even where the defect would sooner ionise. A site has no value where none of that sort was converged, and may have none where its search suggests a lower one, so those that have one needn't be typical. Nor has it one in a method in which the hop is shallow, with a filled level at its start or a counted saddle over the conduction edge or within 0.3 eV of it. Against the RPA at the same structures, 36 barriers of defects with H were on average 12% lower in r²SCAN, and 7 to 8% in HSE06 and DD-PBE0, while HISS's scattered by 12%. For 24 of bare vacancies, the root mean square difference was 5% in HSE06 and DD-PBE0, 10% in r²SCAN and 14% in HISS. Converged again in cells eight times as large, in r²SCAN at the lower cutoff, 61 barriers moved by 0.10 eV (root mean square; 12% of their mean), and most where the defect rearranges the film widely. Nine more had saddles whose filled level lay over r²SCAN's conduction edge or within 0.3 eV of it, and at least four of those ionised. Even with their electrons kept at the defect, the nine fell by 25% on average (17% in HSE06 at those structures), and two by over 75%. We found no measured barrier or rate that is known to be this defect's, so these values are unchecked. Models of films' anneals and transistors' drift that were built on like calculations have missed their tests against measurements."], "members": [{"member": "cell 1, site 101 (Ga2Zn)", "r²SCAN": 1.18, "HSE06": 1.19, "DD-PBE0": 1.26, "HISS": 1.37, "HSE06, relaxed": 1.19}, {"member": "cell 1, site 114 (Ga3)", "r²SCAN": 1.75, "HSE06": 1.93, "DD-PBE0": 2.11, "HISS": 2.37, "HSE06, relaxed": 1.93}, {"member": "cell 1, site 127 (Ga2Zn)", "note": "In r²SCAN it would probably ionise first.", "r²SCAN": 1.43, "HSE06": 1.57, "DD-PBE0": 1.67, "HISS": 1.85, "HSE06, relaxed": 1.58}, {"member": "cell 1, site 96 (Ga2Zn)", "note": "In r²SCAN it would probably ionise first.", "DD-PBE0": 2.46, "HSE06, relaxed": 2.1}, {"member": "cell 2, site 126 (Ga2Zn2)", "note": "In r²SCAN it would probably ionise first.", "r²SCAN": 2.12, "HSE06": 2.36, "DD-PBE0": 2.49, "HISS": 2.65, "HSE06, relaxed": 2.38}, {"member": "cell 2, site 87 (GaZn2)", "r²SCAN": 0.38, "HSE06": 0.42, "DD-PBE0": 0.39, "HSE06, relaxed": 0.43}, {"member": "cell 3, site 101 (Ga3)", "note": "In r²SCAN it would probably ionise first.", "r²SCAN": 1.32, "HSE06": 1.46, "DD-PBE0": 1.56, "HISS": 1.72, "HSE06, relaxed": 1.46}, {"member": "cell 3, site 103 (Ga2Zn)", "note": "In r²SCAN it would probably ionise first.", "r²SCAN": 2.6, "HSE06": 2.86, "DD-PBE0": 3.07, "HISS": 3.37, "HSE06, relaxed": 2.86}, {"member": "cell 3, site 167 (Ga3)", "note": "In r²SCAN it would probably ionise first.", "r²SCAN": 1.77, "HSE06": 1.77, "DD-PBE0": 1.8, "HISS": 1.89, "HSE06, relaxed": 1.78}, {"member": "cell 4, site 103 (Ga2Zn)", "note": "Its own metals are Ga3.", "r²SCAN": 0.69, "HSE06": 0.99, "DD-PBE0": 1.18, "HISS": 1.56, "HSE06, relaxed": 0.98}, {"member": "cell 4, site 104 (Ga2Zn)", "note": "In r²SCAN it would probably ionise first.", "r²SCAN": 2.45, "HSE06": 2.65, "DD-PBE0": 2.88, "HISS": 3.15, "HSE06, relaxed": 2.63}, {"member": "cell 4, site 160 (Ga2Zn)", "note": "In r²SCAN it would probably ionise first.", "HSE06": 2.14, "DD-PBE0": 2.43, "HISS": 2.81, "HSE06, relaxed": 2.13}, {"member": "cell 4, site 161 (Ga2Zn)", "note": "In r²SCAN it would probably ionise first.", "r²SCAN": 1.69, "HSE06": 1.73, "DD-PBE0": 1.73, "HISS": 1.72, "HSE06, relaxed": 1.73}, {"member": "cell 5, site 118 (Ga2Zn2)", "note": "Its defect led to a lower form of the cell. In r²SCAN it would probably ionise first.", "r²SCAN": 2.61, "HSE06": 2.91, "DD-PBE0": 3.08, "HISS": 3.32, "HSE06, relaxed": 2.9}, {"member": "cell 5, site 133 (Ga3)", "r²SCAN": 1.74, "HSE06": 1.78, "DD-PBE0": 1.89, "HISS": 2.11, "HSE06, relaxed": 1.77}, {"member": "cell 5, site 152 (Ga2Zn)", "note": "In r²SCAN it would probably ionise first.", "r²SCAN": 1.1, "HSE06": 1.18, "DD-PBE0": 1.22, "HISS": 1.28, "HSE06, relaxed": 1.19}, {"member": "cell 5, site 164 (Ga2Zn)", "note": "In r²SCAN it would probably ionise first.", "r²SCAN": 2.05, "HSE06": 2.3, "DD-PBE0": 2.48, "HISS": 2.63, "HSE06, relaxed": 2.31}, {"member": "cell 6, site 108 (Ga2Zn)", "note": "In r²SCAN it would probably ionise first.", "r²SCAN": 2.03, "HSE06": 2.27, "DD-PBE0": 2.47, "HISS": 2.7, "HSE06, relaxed": 2.28}, {"member": "cell 6, site 112 (Ga3)", "r²SCAN": 1.88, "HSE06": 2.09, "DD-PBE0": 2.31, "HISS": 2.67, "HSE06, relaxed": 2.09}, {"member": "cell 6, site 79 (Ga3)", "r²SCAN": 1.58, "HSE06": 1.74, "DD-PBE0": 1.92, "HISS": 2.13, "HSE06, relaxed": 1.74}, {"member": "cell 6, site 94 (Ga2Zn)", "HSE06": 2.14, "DD-PBE0": 2.37, "HISS": 2.64, "HSE06, relaxed": 2.14}, {"member": "cell 7, site 112 (Ga2Zn)", "note": "In r²SCAN it would probably ionise first.", "r²SCAN": 1.92, "HSE06": 2.18, "DD-PBE0": 2.31, "HISS": 2.51}, {"member": "cell 7, site 136 (Ga2Zn)", "note": "In r²SCAN it would probably ionise first.", "DD-PBE0": 2.47, "HISS": 2.85, "HSE06, relaxed": 2.17}, {"member": "cell 7, site 140 (Ga3)", "note": "In r²SCAN it would probably ionise first.", "DD-PBE0": 2.7, "HISS": 2.9, "HSE06, relaxed": 2.45}, {"member": "cell 7, site 88 (Ga2Zn)", "r²SCAN": 2.23, "HSE06": 2.41, "DD-PBE0": 2.63, "HISS": 2.88, "HSE06, relaxed": 2.41}, {"member": "cell 8, site 138 (Ga2Zn2)", "note": "Its defect led to a lower form of the cell. In r²SCAN it would probably ionise first.", "r²SCAN": 0.97, "HSE06": 1.06, "DD-PBE0": 1.19, "HISS": 1.42, "HSE06, relaxed": 1.05}, {"member": "cell 8, site 148 (Ga2Zn)", "note": "In r²SCAN it would probably ionise first.", "r²SCAN": 1.83, "HSE06": 2.0, "DD-PBE0": 2.12, "HISS": 2.27, "HSE06, relaxed": 1.99}, {"member": "cell 8, site 160 (Ga2Zn)", "note": "In r²SCAN it would probably ionise first.", "DD-PBE0": 2.55, "HSE06, relaxed": 2.21}, {"member": "cell 8, site 77 (Ga2Zn)", "note": "In r²SCAN it would probably ionise first.", "DD-PBE0": 2.19, "HSE06, relaxed": 1.93}]}]}